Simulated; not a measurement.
{"film": "amorphous In–Ga–Zn oxide (In:Ga:Zn = 3:1:1)", "defect": "one added H", "method": "Plane-wave PAW DFT in VASP 6.6.1, with the potentials In_d, Ga_d_GW, Zn, O and H, at 450 eV, in a periodic amorphous cell of about 72 metal atoms, made self-consistent at the one k-point (¼, ¼, ¼). Each run begins with a rough one in PBEsol, which in a charged cell gives a BRMIX warning, as it starts from neutral atoms. Every run is a single point at a structure that r²SCAN relaxed in our DFT code, in a cell that a learned potential had quenched. A defect's structure is a minimum from a search about one site. It needn't be the lowest there, nor its charge the stable one. The cell has one defect for about 100 O, and a uniform background cancels any charge. Its O are matched to the perfect film's by the least movement, which also names any vacant site, and a distance from the defect is from the nearest of that site and its H. r²SCAN and LAK are meta-GGAs, and HSE06 is a screened hybrid. A quadrupole coupling, as NMR sees it, is C_Q = eQV_zz/h, where V_zz is the largest principal value in size of the electric field gradient at the nucleus, with the atoms at rest and no spin. η is that tensor's asymmetry, from 0 to 1, and near 1 the sign of C_Q means little. Q is 2.85783 for ²H, −25.58 for ¹⁷O, 772 for ¹¹⁵In, 107 for ⁷¹Ga and 122 for ⁶⁷Zn, in mb (Pyykkö, Mol. Phys. 116, 1328, 2018), the last good to 8%. The cores are frozen, so their polarisation is left out. The atoms described are any H, any hydroxyl's O, the nearest metal to any H on metal and, where electrons are trapped, the nearby metal or pair of metals whose spheres gain most s electrons in r²SCAN. Beside an H, those must also match the metals that hold the electrons in our DFT code. If that leaves no O or no metal, the most changed one is added, which is that within 4 Å whose 1s level the defect moves most, up or down. In, Ga and Zn count as bonded to O within 2.65, 2.35 and 2.5 Å, and to H within 2.45, 2.2 and 2.25, and H to O within 1.3.", "film's_making": "The film is modelled by 8 cubic, periodic and stoichiometric cells of 168 atoms, with no surface and no hydrogen of their own. A learned potential cooled each from a melt, at 10 K/ps from 1,900 to 700 K, at no pressure. r²SCAN relaxed the cells to zero pressure, though a cube keeps a shear stress of about 1 GPa, and aged them: it put a vacancy (neutral, and +2) or a proton at each O, or a hydride beside each metal atom, relaxed, undid that and relaxed again, and kept any form that was over 0.04 eV lower with no O–O or metal–metal bond. A wider search can still find lower ones. A sputtered or ALD film isn't made so, and its structure may differ.", "known_errors": "Against PySCF's r²SCAN with all electrons in 11 small molecules, the gradients at In, Ga and Zn were on average 10 to 12% too small with the usual potentials, and 2 to 4% with semicore ones, which free the next s and p shells. With either they were about 4% too small at O, and 3% too large at H. In four cells of amorphous InGaZnO₄, semicore potentials raised In's by 10%, Ga's by 9% and Zn's by 4%. No value here is corrected for that. In five defects' cells with the usual potentials, a cutoff of 600 eV or four k-points moved an element's in r²SCAN by under 1% on average. No larger cell was tried, and no second code has repeated a film.", "lab_check": "Against seven measured couplings of Zn, Ga and O in crystalline oxides and hydroxides, r²SCAN's median miss was 20%, which misses our bar of 15%, LAK's 20% and HSE06's 18%. r²SCAN's were 20 to 26% too small at three Ga, 43% at the one Zn, and up to 17% too large at three O. With semicore potentials, which we tried afterwards, its median miss was 18%. We found none at In or H, or in a film.", "series": "Quadrupole couplings: added H atoms in amorphous In–Ga–Zn oxide (In:Ga:Zn = 3:1:1)", "cell": {"name": "cell 6, site 158, from a search of the whole cell", "atoms_with_no_defect": "In42 Ga14 Zn14 O98", "side_Å": 13.04, "film's_density_g/cm³": 6.27}, "charge": "−1", "hydrogen_is": "a hydroxyl", "atoms_within_4_Å_of_the_defect_or_described_below,_by_their_numbers_in_this_cell,_xyz_in_Å": "H 168: 0.00 0.00 0.00; O 98: -0.32 0.69 0.61; O 129: 0.62 -1.40 -1.25; Ga 43: -0.80 -0.15 2.23; O 165: -0.33 1.62 -1.74; Ga 47: 0.60 2.32 -0.15; O 132: -0.65 -1.89 1.53; O 127: 2.18 1.53 0.45; In 17: 0.18 -0.34 -2.96; In 29: -0.70 -2.86 -0.54; Zn 61: 2.28 0.74 2.22; O 130: 0.78 -0.09 3.20; In 12: 2.70 -1.75 -0.95; O 158: 2.89 0.16 -1.90; O 72: 2.61 -2.03 1.08; O 80: -2.15 1.05 2.56; O 133: -2.42 -2.13 -1.66; O 104: 0.01 3.41 1.26; Zn 68: -3.58 -0.86 -0.62; Ga 53: 3.60 1.37 -0.65; In 25: -2.36 2.34 -2.11; In 16: 0.98 -3.12 2.30; In 33: 2.79 -3.94 4.37", "about_this_form": ["Unlike most, this form came from a search of the whole cell, and its H lies within 3.5 Å of the site.", "Its H is bonded as at charge +1, and metals nearby trap the two further electrons. Except in Ga-rich films with no In, such forms nearly always lie over their site's form at +1 in HSE06, even with the Fermi level at the conduction edge.", "The film doesn't go back once this defect is undone, so its changes include a lasting rearrangement."], "nuclei": [{"nucleus": "²H of atom 168", "is": "a hydroxyl's H", "neighbours_(and_how_many_O_each_metal_has)": "nearest O at 0.975 and 1.97 Å; its O has Ga at 1.88 Å (4 O), Ga at 2.02 Å (5 O)", "C_Q_MHz": {"r²SCAN": 0.26, "LAK": 0.259, "HSE06": 0.262}, "η": {"r²SCAN": 0.1, "LAK": 0.11, "HSE06": 0.1}}, {"nucleus": "¹⁷O of atom 98", "is": "a hydroxyl's O", "neighbours_(and_how_many_O_each_metal_has)": "Ga at 1.88 Å (4 O), Ga at 2.02 Å (5 O); H at 0.975 Å", "from_the_defect_Å": 0.97, "in_the_perfect_film": "Ga at 1.81 Å (4 O), Zn at 1.97 Å (4 O), In at 2.11 Å (5 O)", "moved_from_there_Å": 2.88, "in_the_perfect_film_in_r²SCAN": {"C_Q_MHz": 5.75, "η": 0.41}, "C_Q_MHz": {"r²SCAN": 6.68, "LAK": 6.49, "HSE06": 6.86}, "η": {"r²SCAN": 0.84, "LAK": 0.97, "HSE06": 0.81}}, {"nucleus": "¹¹⁵In of atom 16", "is": "a metal with a share of the trapped electrons", "neighbours": "O at 2.17, 2.18, 2.30 and 2.35 Å; nearest metal In at 2.87 Å", "from_the_defect_Å": 4.0, "in_the_perfect_film": "O at 2.00, 2.10, 2.12, 2.19 and 2.23 Å; nearest metal In at 3.14 Å", "moved_from_there_Å": 0.41, "s_electrons_gained_in_r²SCAN": 0.16, "in_the_perfect_film_in_r²SCAN": {"C_Q_MHz": -278, "η": 0.62}, "C_Q_MHz": {"r²SCAN": -355, "LAK": -371, "HSE06": -376}, "η": {"r²SCAN": 0.29, "LAK": 0.26, "HSE06": 0.29}}, {"nucleus": "¹¹⁵In of atom 33", "is": "a metal with a share of the trapped electrons", "neighbours": "O at 2.15, 2.17, 2.20, 2.21 and 2.39 Å; nearest metal In at 2.87 Å", "from_the_defect_Å": 6.51, "in_the_perfect_film": "O at 2.10, 2.12, 2.12, 2.15, 2.17 and 2.34 Å; nearest metal In at 2.91 Å", "moved_from_there_Å": 0.4, "s_electrons_gained_in_r²SCAN": 0.05, "in_the_perfect_film_in_r²SCAN": {"C_Q_MHz": 175, "η": 0.82}, "C_Q_MHz": {"r²SCAN": -108, "LAK": -121, "HSE06": -116}, "η": {"r²SCAN": 0.6, "LAK": 0.52, "HSE06": 0.55}}], "other_atoms_within_4_Å": {"columns": "the atom (and its neighbours), its distance from the defect in Å, C_Q in MHz in the perfect film in r²SCAN, the same here in r²SCAN, LAK and HSE06, and η here in r²SCAN", "rows": ["O 129 (In3) 1.97 5.47 4.17 3.87 4.36 0.40", "Ga 43 (4 O) 2.38 23.2 -20.7 -20.8 -21.4 0.67", "O 165 (In3Ga, was In2Ga) 2.40 3.61 2.90 2.85 2.96 0.26", "Ga 47 (5 O, was 4 O) 2.40 16.8 7.9 8.0 8.1 0.56", "O 132 (In3Ga) 2.51 -3.15 -2.74 -2.64 -2.84 0.86", "O 127 (Ga2Zn) 2.70 6.00 5.76 5.39 5.96 0.38", "In 17 (5 O, was 4 O) 2.99 -276 -253 -252 -267 0.82", "In 29 (6 O) 2.99 -205 -159 -158 -165 0.78", "Zn 61 (4 O) 3.27 -5.8 -7.9 -8.1 -8.3 0.63", "O 130 (InGaZn, was In3Ga) 3.30 2.84 5.55 5.16 5.76 0.39", "In 12 (5 O) 3.36 152 122 122 130 0.88", "O 158 (In2Ga) 3.46 2.63 2.62 2.48 2.71 0.42", "O 72 (In2Ga) 3.48 5.15 5.26 4.86 5.49 0.60", "O 80 (In2Ga) 3.50 4.80 5.44 4.94 5.74 0.46", "O 133 (InZn3) 3.63 -1.52 -1.59 -1.53 -1.60 0.51", "O 104 (InGa2) 3.64 5.46 5.74 5.33 6.00 0.60", "Zn 68 (4 O) 3.73 -14.6 -12.9 -13.1 -13.3 0.58", "Ga 53 (4 O) 3.91 12.9 12.3 12.3 12.8 0.99", "In 25 (6 O) 3.94 192 200 199 210 0.85"]}, "run_times": ["r²SCAN ground state, with core levels and field gradients, in VASP, 2 runs (168 to 169 atoms): 889 to 909 s each on 16 vCPUs (Intel Xeon).", "LAK ground state, with core levels and field gradients, in VASP (169 atoms): 608 s on 16 vCPUs (AMD EPYC).", "HSE06 ground state, with core levels and field gradients, in VASP (169 atoms): 2,852 s on 16 vCPUs (AMD EPYC)."]}